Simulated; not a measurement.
{"formula": "Ba(ClO3)2·H2O", "space_group": "C2/c", "property": "point defect", "of": {"defect": "F on O's site", "site": ["O", "4e", 0, 0.8008, 0.25]}, "method": {"name": "r²SCAN supercell at one k-point, searched from several starting structures in PBEsol, corrected for its size, and set against HSE06's band edges", "program": "VASP 6.6.1, with our DFT code for the band edges and the permittivity, and pydefect 0.10.1 for the correction"}, "notes": ["The remaining notes are on the crystal's structure and ground state.", "The gap in r²SCAN is typically 20 to 30% too narrow, by our tests."], "caution": "Some of these results are doubtful; see the notes after them.", "values": {"host_band_gap_eV": 7.1, "stable_charges": [1, 0, -1], "further_charges_may_be_stable": true, "transition_levels": [{"charges": "+1/0", "above_valence_band_eV": 2.8, "below_conduction_band_eV": 4.3}, {"charges": "0/-1", "above_valence_band_eV": 3.68, "below_conduction_band_eV": 3.42}], "formation_energy_with_fermi_level_at_valence_band_top_eV": {"+1": 0.1, "0": 2.9, "-1": 6.58}, "formation_energy_with_fermi_level_in_mid_gap_eV": 2.9, "growth_for_these_energies": {"chemical_potentials_from_elements_at_0_K_eV": {"F": -3.0, "O": 0.0}, "in_equilibrium_with": ["the phases into which the crystal would decompose, in its place", "solid BaCl₂ from the Materials Project", "solid BaCl₂·2H₂O from the Materials Project", "solid BaClF from the Materials Project", "solid Ba(OH)Cl·2H₂O from the Materials Project"]}, "unpaired_electrons": {"+1": 0, "0": 1, "-1": 0}, "capture_of_a_carrier": {"charge_before": -1, "captures": "hole", "zero_phonon_line_eV": 3.68, "relaxation_energy_eV": 1.46, "mean_phonon_energy_meV": 67, "huang_rhys_factor": null, "classical_barrier_to_nonradiative_capture_eV": 0.85, "emission_peak_if_radiative_eV": 2.22, "emission_width_at_300_K_eV": 0.79}}, "structure": {"cell": {"a": 12.572, "b": 7.858, "c": 8.922, "beta": 131.6}, "sites": [["Ba", "4e", 0, 0.1441, 0.25], ["H", "8f", 0.0419, 0.2715, 0.8651], ["Cl", "8f", 0.1953, 0.4755, 0.6928], ["O", "4e", 0, 0.8008, 0.25], ["O", "8f", 0.1153, 0.3605, 0.1191], ["O", "8f", 0.1523, 0.0174, 0.6364], ["O", "8f", 0.191, 0.4106, 0.5306]], "relaxed_in": "r²SCAN", "starting_structure": "a measured one from the Crystallography Open Database"}, "ground_state": {"method": "r²SCAN", "program": "our DFT code", "energy_above_hull_meV_per_atom": 97, "magnetic_order": "none"}, "notes_on_the_results": {"notes": ["Charges from +1 to −3 were calculated, in a supercell of 96 atoms whose images lie 11.9 Å apart. There, at one mean-value k-point, away from Γ, VASP relaxed 20 defect structures with PBEsol, and then, with r²SCAN, the best at each charge that the defect held. A relaxation stops, often at its first step in the second functional, once it is predicted to gain under 4 meV more in the first or 8 meV in the second, and that gain is counted. One that runs out of steps may have up to 50 meV left. The size correction (after Kumagai and Oba) uses a static permittivity of 6.2 to 7.9 by axis. Of three sites it is on the one that is lowest at a charge of +1, by 0.42 and 0.44 eV in PBEsol. Its other charges were started only there, and on another site its levels may differ. Of the four sites that O has, only three were calculated.", "Aligned by the mean electrostatic potential, HSE06's valence-band top lies 0.79 eV below r²SCAN's, and its conduction-band bottom 0.47 eV above r²SCAN's, whose gap is 5.84 eV with the supercell's settings. Unless it is said below, a deep level stays put while those edges move, so its depth changes by that edge's shift.", "At a charge of +1, it has 1 H at 1.02 Å, where O had 2 H at 0.97 Å (of which 1 H is now 1.55 Å away), and lies 0.3 Å off the site, and one H atom has moved 0.7 Å away from the defect's site. At a charge of 0, with one unpaired electron and 72% of the atoms' spin on one O and one Cl, it has 1 H at 0.99 Å, where O had 2 H at 0.97 Å (of which 1 H is now 1.92 Å away), and lies 0.4 Å off the site, and one H atom has moved 0.7 Å away from the defect's site. At a charge of −1, it has 1 H at 0.98 Å, where O had 2 H at 0.97 Å (of which 1 H is now 1.90 Å away), and lies 0.6 Å off the site, and one O atom has moved 1.0 Å off its site. At a charge of −3, it has 2 H at 1.68 Å and 1 Ba at 2.41 Å, where O had 2 H at 0.97 Å, and lies 0.6 Å off the site, and 2 O atoms have moved 1.0 Å off their sites.", "By these energies the crystal can't form from Cl₂, H₂ and O₂ at 1000 K and 1 bar (−1.20 eV for Cl, −0.71 eV for H and −1.10 eV for O), so, of the growths that its competing phases allow, the one that needs the least of those gases is taken, whether or not it is the best. These energies put the crystal 82 meV per atom above its competing phases of other formulas, so it is taken as level with them, which narrows the chemical potentials' range or fixes them.", "At a charge of −1 the defect can capture a hole from the valence-band top, which frees 3.68 eV. The atoms then move, by 7.1 amu^½ Å in mass-weighted distance, and give 1.46 eV to phonons, so the emission peaks at 2.22 eV. Of that relaxation, 0.38 eV is the correction for the cell's size, mostly for the ions' polarisation beyond it. The motion and its forces are only those within the cell. By the forces that set off that motion, the phonons' mean energy is 67 meV, and so the Huang–Rhys factor is 22. That makes the band 0.73 eV wide at half its height in the cold, and 0.79 eV at 300 K. The two states' parabolas cross 0.85 eV up, which is the classical barrier to capture without light. Any error in HSE06's gap passes into these energies. Stiff modes rule the phonons' mean energy, and far softer ones the atoms' motion, so that Huang–Rhys factor can't be trusted. The hole is taken from its band's edge, though by this method it first traps itself in this crystal, by 1.16 eV, which would lower the zero-phonon line by as much. In our tests in GaN, this method's emission peaks were 0.15 to 0.9 eV too low.", "At a charge of −3, but for the move of the conduction-band bottom to HSE06's, electrons are bound hardly more deeply than in the perfect crystal, if at all, and may lie on the host. So that charge isn't counted. Whether a charge more negative than −1 is stable isn't known, since that turns on an energy that this method can't give.", "These numbers aren't settled, and are only for information. With the Fermi level at the valence-band top, the formation energy came out at 11.43 eV at a charge of −2 and 16.07 eV at −3. Counted from the valence-band top, the runs put the level (−1/−3) at 4.75 eV.", "With the Fermi level less than 0.52 eV below the conduction-band bottom its energy is below zero, so it would form until it had pushed the Fermi level back. No growth is in equilibrium with so unstable a crystal. Its own atoms' chemical potentials are on average 0.08 eV higher than those that are used, and one element's may be many times that, which would shift the formation energies, but not the levels.", "Only the nearest neighbours are listed, so longer bonds may be left out. HSE06 often makes so wide a gap too narrow, by a few tenths of an eV or, in the widest, by over 2 eV, so levels may lie further from one edge or both than is given, and one just inside the true gap may be missed. The edges' error also passes into the formation energies of charged states, and of those with a shallow or localised carrier."], "on_the_method": {"known_error": "Twenty donors' levels were 0.15 eV from measured ones on average, but the seven deeper than 0.1 eV were 0.4 off and the worst 1.4; formation energies were 0.5 eV off for Schottky and Frenkel pairs, nearly all in halides, and a like calculation of neutral oxygen vacancies was 0.8 eV off."}}, "run_times": {"this_property": ["Our DFT code, r²SCAN single point (24 atoms, 3×3×3 k-mesh): 10 s on 4 vCPUs (Intel Xeon).", "Our DFT code, HSE06 single point with band energies (24 atoms, 16 k-points, bands at 4 k-points): 65 s on 16 vCPUs (AMD EPYC).", "Our DFT code, r²SCAN single point with band energies (24 atoms, 60 k-points, bands at 4 k-points): 9 s on 16 vCPUs (Intel Xeon).", "Our DFT code, r²SCAN DFPT Γ-point phonons, permittivity and Born charges with their ground state (24 atoms, 3×3×3 k-mesh, further k-points of its own for the field's response): 28 s on 16 vCPUs (AMD EPYC).", "pydefect, finite-size charge corrections, 23 runs: 2 to 4 s each on 4 vCPUs (AMD EPYC), summing to 54 s.", "Its runs, timed or not, include those on the perfect crystal, and any on an element, but not those behind its hull of competing phases."]}}